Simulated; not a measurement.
{"formula": "CeH2CP2O6", "space_group": "C2/m", "property": "spin–orbit splittings at the band edges", "method": {"name": "r²SCAN with spin–orbit coupling", "program": "dft", "known_error": "In our tests on 11 semiconductors with no atom heavier than tellurium, r²SCAN's split-off energies were typically 5% under the measured ones (in Carrier and Wei, arXiv:cond-mat/0403409), while its gaps are usually too narrow, and its spin splittings have had only one test against measurement (Sakano et al., arXiv:1205.3005)."}, "notes": ["The bands, and so the gap, were made self-consistent with spin–orbit coupling, with no atom moved.", "The crystal has an inversion, which with time reversal keeps every level twofold, so no band's spins are split.", "Coordinates of k are in the reciprocal axes of the conventional cell.", "The remaining notes are on the crystal's structure and ground state.", "In our tests on UO₂, CeO₂ and CeF₃, the gap in r²SCAN+U was about 1 to 3 eV too narrow (against the measured gaps in Chen and Kaltsoyannis, J. Phys. Chem. C 126, 11426, 2022; Lukens et al., Chemical Science, 2023; and Itoh et al., Journal of Luminescence, 2009)."], "values": {"r²SCAN_gap_without_the_coupling_eV": 1.6, "r²SCAN_gap_with_the_coupling_eV": 1.51, "valence_top_at": "near k = (0.33, 0, 0.08)", "conduction_bottom_at": "Γ", "valence_spin_splitting_meV": 0, "valence_spin_splitting_coefficient_α_eV_Å": 0, "conduction_spin_splitting_meV": 0, "conduction_spin_splitting_coefficient_α_eV_Å": 0}, "structure": {"cell": {"a": 8.391, "b": 13.757, "c": 5.347, "beta": 113.01}, "sites": [["Ce", "4g", 0, 0.233, 0], ["H", "4i", 0.0916, 0, 0.7566], ["H", "4i", 0.3102, 0, 0.982], ["C", "4i", 0.2244, 0, 0.7662], ["P", "8j", 0.2471, 0.3849, 0.369], ["O", "8j", 0.055, 0.362, 0.2903], ["O", "8j", 0.1449, 0.1192, 0.3266], ["O", "8j", 0.1966, 0.1925, 0.7909]], "relaxed_in": "r²SCAN+U (U = 1 eV on Ce)", "starting_structure": "a calculated one from the Materials Project"}, "ground_state": {"method": "r²SCAN+U", "program": "dft", "energy_above_hull_meV_per_atom": 124, "magnetic_order": "none"}, "notes_on_the_results": {"notes": ["Without the coupling, neither edge is a threefold level that lies clear of the other bands, so no split-off energy is given."]}, "run_times": {"this_property": ["r²SCAN single point (24 atoms, 45 k-points): 13 s on 4 vCPUs (AMD EPYC).", "r²SCAN single point (24 atoms, 175 k-points): 12 s on 16 vCPUs (AMD EPYC).", "r²SCAN single point with band energies, 3 runs (24 atoms, 45 k-points): from 8 s (bands at 94 k-points) to 9 s (bands at 17 k-points) on 16 vCPUs (AMD EPYC), summing to 25 s.", "r²SCAN+SOC single point with band energies (24 atoms, 45 k-points, with a search for the band edges over many further k-points): 15 s on 16 vCPUs (AMD EPYC).", "Together these used 15 vCPU-minutes."]}}